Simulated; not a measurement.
{"conductor": "WSi2 (C11b)", "space_group": "I4/mmm (139)", "shape": "a free-standing (001) film with both faces ending in Si that, as cut, lies 1.29 Å above the next layer, of W", "atoms_in_the_bare_cut's_repeat": "W2Si4", "nominal_thickness_nm_at_r²SCAN's_lattice": 0.78, "series": ["The (001) films of WSi2 (C11b) with both faces ending in Si that, as cut, lies 1.29 Å above the next layer, of W", "Conductors' bare films of about 0.7 nm in thickness"], "about": "The ballistic conductance counts the channels that are open along the current, with the atoms at rest. It's the most that this perfect periodic structure could pass, with ideal contacts, and isn't a resistivity: a real line conducts far less once it's longer than a mean free path, and roughness can scatter its surface's states most.", "method": "Plane-wave PAW DFT in VASP, in r²SCAN, PBEsol, RPBE and PBEsol+SOC, at 450 eV, with the datasets Si and W_sv, about 15 Å of vacuum and no dipole correction. The structure is r²SCAN's, and in PBEsol and RPBE it's scaled evenly to that method's own bulk volume, without being relaxed again. PBEsol+SOC adds spin–orbit coupling to PBEsol's converged potential, without further self-consistency. The self-consistent run, which gives the work function, has a Gaussian smearing of 0.06 eV, and k-points that span 60 Å or more. In its fixed potential we took the bands and their slopes at 414 k-points in r²SCAN, on a mesh that is 2 times as fine near the Fermi level. Our own script then continued each level linearly across its cell of that mesh, found the chemical potential at 300 K, and averaged the number of open channels over the electrons' energies. The bulk's values are calculated likewise, along the same direction. The nominal thickness is that of a layer that holds the conductor's atoms at the bulk's mean volume for an atom. The excess energy is at 0 K, over as much of the bulk crystal as its atoms make. 1 fΩ m² is 10⁻¹⁵ Ω m², and one quantum is 77.5 µS.", "structure_found_by": "It's a flat cut through the crystal. It keeps r²SCAN's bulk lattice along its plane, in the shortest repeat. PBEsol relaxed all its atoms, both as cut and from a shaken start with no symmetry. The shaken one ended no lower, to within 4 meV, so r²SCAN then relaxed the other. Longer repeats and other packings weren't searched, so it needn't be the lowest form, and a real film might reconstruct or break up. r²SCAN's relaxation has 0.1 eV of smearing, and k-points that span 40 Å or more. With those it also tried a start with parallel moments and one with mixed signs. No moment of 0.1 μB stayed that lowers the cell by 3 meV, so the final runs start with no spin.", "tests": "Our sums gave free electrons' exact conductance within 1% in one, two and three dimensions, but they can miscount at a node or a small gap, usually upwards, unless the mesh there is very fine. Several metals' bulk conductances are within about 1% of those that a second code, our DFT code, gave by another method, and CoSi's and CuAl2's within 3%. A finer mesh moved most tested bulks' by at most about 1%. In seven films, of Cu, Ru, Mo, NiAl, MoP, CoSi and NbAs, a cutoff of 600 eV, 5 Å more vacuum, denser k-points or a finer mesh for the bands moved r²SCAN's conductance by at most 1.1%, its excess energy by 0.4% and its work function by 0.03 eV (0.7%). ", "lab_check": "The conductance hasn't been checked against measurements. The work functions missed our check, on 24 clean faces of ten elements, in films of 1.5 nm or more, against Derry, Kern and Worth's recommended values (as arXiv:1902.07811 quotes them). On average r²SCAN's were 0.28 eV (5.9%) off, PBEsol's 0.20 eV (4.2%) and RPBE's 0.41 eV (8.7%), mostly too low, where our mark was 5%. Their changes between faces were 38 to 43% off, against a mark of 35%, though about 89% had the right sign.", "results": {"r²SCAN": {"ballistic_conductance_along": {"[010]": {"in_quanta_of_2e2_over_h_per_nm_of_width": 4.39, "per_area_of_the_cross_section_per_fOhm_m2": 0.436, "the_bulk's_per_fOhm_m2": 0.129, "over_the_bulk's": 3.39, "quanta_with_the_chemical_potential_shifted_by_eV": {"-0.2": 7.23, "-0.1": 5.27, "+0.1": 5.36, "+0.2": 6.84}, "conductivity_over_the_bulk's_if_all_states_had_one_lifetime": 2.03}, "[110]": {"in_quanta_of_2e2_over_h_per_nm_of_width": 4.23, "per_area_of_the_cross_section_per_fOhm_m2": 0.42, "the_bulk's_per_fOhm_m2": 0.131, "over_the_bulk's": 3.2, "quanta_with_the_chemical_potential_shifted_by_eV": {"-0.2": 7.34, "-0.1": 5.29, "+0.1": 5.15, "+0.2": 6.4}, "conductivity_over_the_bulk's_if_all_states_had_one_lifetime": 2.03}}, "density_of_states_at_the_chemical_potential_per_eV_and_atom_of_the_conductor": 0.468, "the_bulk's_density_of_states": 0.0638, "work_function_eV": 4.63, "excess_energy_eV_per_atom": 0.561, "excess_energy_per_nominal_surface_J_m2": 2.61}, "PBEsol": {"lengths_scaled_by": 0.9988, "ballistic_conductance_along": {"[010]": {"in_quanta_of_2e2_over_h_per_nm_of_width": 7.1, "per_area_of_the_cross_section_per_fOhm_m2": 0.706, "the_bulk's_per_fOhm_m2": 0.136, "over_the_bulk's": 5.2, "quanta_with_the_chemical_potential_shifted_by_eV": {"-0.2": 7.64, "-0.1": 5.94, "+0.1": 7.69, "+0.2": 7.7}, "conductivity_over_the_bulk's_if_all_states_had_one_lifetime": 3.01}, "[110]": {"in_quanta_of_2e2_over_h_per_nm_of_width": 6.67, "per_area_of_the_cross_section_per_fOhm_m2": 0.663, "the_bulk's_per_fOhm_m2": 0.138, "over_the_bulk's": 4.82, "quanta_with_the_chemical_potential_shifted_by_eV": {"-0.2": 7.63, "-0.1": 5.97, "+0.1": 6.97, "+0.2": 6.94}, "conductivity_over_the_bulk's_if_all_states_had_one_lifetime": 3.01}}, "density_of_states_at_the_chemical_potential_per_eV_and_atom_of_the_conductor": 0.737, "the_bulk's_density_of_states": 0.073, "work_function_eV": 4.54, "excess_energy_eV_per_atom": 0.589, "excess_energy_per_nominal_surface_J_m2": 2.75}, "RPBE": {"lengths_scaled_by": 1.0097, "ballistic_conductance_along": {"[010]": {"in_quanta_of_2e2_over_h_per_nm_of_width": 6.47, "per_area_of_the_cross_section_per_fOhm_m2": 0.636, "the_bulk's_per_fOhm_m2": 0.131, "over_the_bulk's": 4.86, "quanta_with_the_chemical_potential_shifted_by_eV": {"-0.2": 7.27, "-0.1": 5.32, "+0.1": 7.42, "+0.2": 7.55}, "conductivity_over_the_bulk's_if_all_states_had_one_lifetime": 2.72}, "[110]": {"in_quanta_of_2e2_over_h_per_nm_of_width": 6.15, "per_area_of_the_cross_section_per_fOhm_m2": 0.605, "the_bulk's_per_fOhm_m2": 0.133, "over_the_bulk's": 4.56, "quanta_with_the_chemical_potential_shifted_by_eV": {"-0.2": 7.26, "-0.1": 5.4, "+0.1": 6.74, "+0.2": 6.77}, "conductivity_over_the_bulk's_if_all_states_had_one_lifetime": 2.72}}, "density_of_states_at_the_chemical_potential_per_eV_and_atom_of_the_conductor": 0.724, "the_bulk's_density_of_states": 0.0739, "work_function_eV": 4.45, "excess_energy_eV_per_atom": 0.501, "excess_energy_per_nominal_surface_J_m2": 2.29}, "PBEsol+SOC": {"lengths_scaled_by": 0.9988, "ballistic_conductance_along": {"[010]": {"in_quanta_of_2e2_over_h_per_nm_of_width": 6.13, "per_area_of_the_cross_section_per_fOhm_m2": 0.609, "the_bulk's_per_fOhm_m2": 0.131, "over_the_bulk's": 4.65, "quanta_with_the_chemical_potential_shifted_by_eV": {"-0.2": 5.91, "-0.1": 4.72, "+0.1": 7.02, "+0.2": 7.04}, "conductivity_over_the_bulk's_if_all_states_had_one_lifetime": 2.61}, "[110]": {"in_quanta_of_2e2_over_h_per_nm_of_width": 5.7, "per_area_of_the_cross_section_per_fOhm_m2": 0.567, "the_bulk's_per_fOhm_m2": 0.132, "over_the_bulk's": 4.3, "quanta_with_the_chemical_potential_shifted_by_eV": {"-0.2": 5.87, "-0.1": 4.76, "+0.1": 6.39, "+0.2": 6.45}, "conductivity_over_the_bulk's_if_all_states_had_one_lifetime": 2.61}}, "density_of_states_at_the_chemical_potential_per_eV_and_atom_of_the_conductor": 0.714, "the_bulk's_density_of_states": 0.073}}, "agreement_on_the_conductance_per_area": {"[010]": {"range_across_methods_as_percent_of_their_mean": 45, "it_is": "above the bulk's in every method"}, "[110]": {"range_across_methods_as_percent_of_their_mean": 43, "it_is": "above the bulk's in every method"}}, "inside_the_film": {"about": "In r²SCAN. The shares of the conductance along [010] weigh each state by its projections on the atoms' spheres, which favour d orbitals.", "layers": 6, "spacings_of_the_top_layers_in_the_bulk_and_here_A": [[1.288, 1.24], [1.288, 1.284], [1.324, 1.259]], "percent_of_the_conductance_by_layer_from_the_top": [["Si", 8.3], ["W", 39.8], ["Si", 1.9], ["Si", 1.9], ["W", 39.8], ["Si", 8.3]]}, "structure_in_r²SCAN": {"repeat_A": [[3.2138, 0.0, 0.0], [0.0, 3.2138, 0.0]], "currents'_directions": {"[010]": [1.0, 0.0, 0.0], "[110]": [0.707, -0.707, 0.0]}, "atoms_A": [["Si", 1.607, 1.607, 7.596], ["W", 0.0, 0.0, 8.836], ["Si", 1.607, 1.607, 10.12], ["Si", 0.0, 0.0, 11.38], ["W", 1.607, 1.607, 12.664], ["Si", 0.0, 0.0, 13.904]]}, "run_times": ["r²SCAN relaxation of a bulk crystal, in VASP, 2 runs (3 atoms): 59 to 133 s each on 16 vCPUs (AMD EPYC, Intel Xeon).", "r²SCAN bands of a bulk crystal, in VASP (3 atoms): 1,541 s on 32 vCPUs (Intel Xeon).", "PBEsol relaxation of a bulk crystal, in VASP, 2 runs (3 atoms): 16 to 63 s each on 16 vCPUs (AMD EPYC, Intel Xeon).", "PBEsol bands of a bulk crystal, in VASP (3 atoms): 377 s on 32 vCPUs (Intel Xeon).", "RPBE relaxation of a bulk crystal, in VASP, 2 runs (3 atoms): 25 to 100 s each on 16 vCPUs (AMD EPYC, Intel Xeon).", "RPBE bands of a bulk crystal, in VASP (3 atoms): 729 s on 32 vCPUs (AMD EPYC).", "PBEsol bands with spin–orbit coupling of a bulk crystal, in VASP (3 atoms): 2,118 s on 32 vCPUs (Intel Xeon).", "PBEsol relaxation of a film, in VASP, 2 runs (6 atoms): 28 to 142 s each on 16 vCPUs (Intel Xeon).", "r²SCAN relaxation of a film, in VASP (6 atoms): 167 s on 16 vCPUs (Intel Xeon).", "r²SCAN single point of a film, in VASP, 2 runs (6 atoms): 174 to 222 s each on 16 vCPUs (AMD EPYC, Intel Xeon).", "r²SCAN bands of a film, in VASP (6 atoms): 727 s on 16 vCPUs (Intel Xeon).", "r²SCAN single point of a bulk crystal, in VASP (3 atoms): 117 s on 16 vCPUs (AMD EPYC).", "PBEsol bands of a film, in VASP (6 atoms): 370 s on 16 vCPUs (Intel Xeon).", "PBEsol single point of a bulk crystal, in VASP (3 atoms): 54 s on 16 vCPUs (AMD EPYC).", "RPBE bands of a film, in VASP (6 atoms): 280 s on 16 vCPUs (Intel Xeon).", "RPBE single point of a bulk crystal, in VASP (3 atoms): 61 s on 16 vCPUs (Intel Xeon).", "PBEsol bands with spin–orbit coupling of a film, in VASP (6 atoms): 1,952 s on 16 vCPUs (Intel Xeon)."]}